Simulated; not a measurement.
{"formula": "Ca2CoTaO6", "space_group": "P2_1/m", "property": "electronic permittivity and Born charges", "method": {"name": "HSE06 perturbation theory, with the ions held, on the structure from r²SCAN+U (U = 2.3 eV on Co), in its magnetic order", "program": "dft", "known_error": "In our tests of HSE06 on 15 magnetic insulators, beside four in which it gave no value or didn't finish, the electronic permittivity was typically 6% from the measured one, and no crystal's mean error was much over 10%, except in two compounds of Eu, whose values were 20 and 51% too high."}, "notes": ["The indices and the reflectance, at normal incidence, hold well below the gap and above the vibrations, and the polarisability is by Clausius and Mossotti's relation. A single permittivity is a mean over directions, and the single index and the reflectance follow from the mean electronic permittivity. The principal indices are listed lowest first, and the birefringence is their spread.", "Tensors have x along a and y in the plane of a and b, and a Born tensor is that of the atom at its site's listed position, with a row for each direction of the field. An element's sites are numbered in the structure's order.", "The structure's stability wasn't tested in HSE06.", "The values leave out spin–orbit coupling.", "The remaining notes are on the crystal's structure and ground state.", "In our tests on oxides, the gap in r²SCAN with a U missed measured ones by 0.5 eV on average, and was about as often too wide as too narrow.", "r²SCAN+U can choose the wrong magnetic order, or give one to a crystal that really has none."], "values": {"electronic_permittivity": 4.96, "refractive_index": 2.23, "principal_refractive_indices": [2.133, 2.151, 2.389], "birefringence": 0.256, "reflectance_below_the_gap": 0.145, "electronic_polarisability_Å3_per_formula_unit": 15.8, "electronic_permittivity_tensor": [[4.55, 0, -0.02], [0, 5.71, 0], [-0.02, 0, 4.62]], "born_charges_e": [{"site": "Ca1", "mean": 2.39, "tensor": [[2.61, 0, 0.15], [0, 2.36, 0], [0.15, 0, 2.19]]}, {"site": "Ca2", "mean": 2.44, "tensor": [[2.28, 0, -0.1], [0, 2.39, 0], [-0.23, 0, 2.65]]}, {"site": "Co", "mean": 4.67, "tensor": [[3.79, 0.31, -0.3], [-0.93, 6.31, 0.31], [0.23, 0.13, 3.89]]}, {"site": "Ta", "mean": 6.99, "tensor": [[6.93, -0.74, 0.45], [0.56, 6.93, 0.17], [-0.37, -0.05, 7.13]]}, {"site": "O1", "mean": -2.84, "tensor": [[-1.87, 0, -0.03], [0, -5.05, 0], [0.12, 0, -1.62]]}, {"site": "O2", "mean": -2.99, "tensor": [[-1.94, 0, 0.02], [0, -5.26, 0], [-0.15, 0, -1.78]]}, {"site": "O3", "mean": -2.65, "tensor": [[-3.19, 0.1, 1.19], [0.11, -1.91, 0], [1.32, -0.05, -2.85]]}, {"site": "O4", "mean": -2.68, "tensor": [[-2.72, 0.15, -1.29], [0.14, -1.93, 0.22], [-1.2, 0.26, -3.38]]}]}, "structure": {"cell": {"a": 5.438, "b": 7.618, "c": 5.608, "beta": 90.27}, "sites": [["Ca", "2e", 0.0138, 0.25, 0.4364], ["Ca", "2e", 0.4869, 0.25, 0.9572], ["Co", "2a", 0, 0, 0], ["Ta", "2d", 0.5, 0, 0.5], ["O", "2e", 0.5963, 0.25, 0.5302], ["O", "2e", 0.9188, 0.25, 0.0206], ["O", "4f", 0.2102, 0.0454, 0.6991], ["O", "4f", 0.3027, 0.0491, 0.212]], "relaxed_in": "r²SCAN+U (U = 2.3 eV on Co)", "starting_structure": "a calculated one from the Materials Project"}, "ground_state": {"method": "r²SCAN+U", "program": "dft", "energy_above_hull_meV_per_atom": 37, "magnetic_order": "antiferromagnetic", "kind_of_order_is_decided_in_this_method": false}, "run_times": {"this_property": ["HSE06 single point (40 atoms, 12 k-points, spin-polarised): 11 min on 16 vCPUs (Intel Xeon).", "HSE06 DFPT permittivity and Born charges with their ground state (40 atoms, 12 k-points, further k-points of its own for the field's response, spin-polarised): 26 min on 32 vCPUs (Intel Xeon).", "Together these used 17 vCPU-hours."]}}